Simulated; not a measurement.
{"step": "Ir(CO)* → Ir* + CO*", "face": "Ir(111)", "about": "Part of a network of reactions for the thermal atomic layer deposition of Ir on itself. The slab was cut from the crystal at rev-vdW-DF2's lattice (a = 3.859 Å), and is 11.1 Å thick, with its lowest 67% of atoms held. In rev-vdW-DF2's tests of this slab with Cl, CO and an adatom, a finer k-mesh than the energies' moved an energy of adsorption by up to 0.02 eV (1.0%), a wider cell (where the site was the same) by 0.05 eV (2.3%), and more held layers by 0.06 eV (2.9%), where the percentages are of those energies' mean size.", "method": "Plane-wave PAW DFT in our DFT code. rev-vdW-DF2 made the structures and vibrations, from starts that learned potentials proposed, and r²SCAN+rVV10, optB88-vdW and RPBE are single points on those structures. optB88-vdW is close kin to rev-vdW-DF2, so their agreement shows little, and RPBE has no dispersion, so it binds large fragments too weakly. A star marks what is adsorbed. Each fragment is alone in its cell on a clean face, where a film that grows is crowded and rough. Energies are electronic, with no zero-point energy unless they say so. The slab is Ir96, with its lowest 64 atoms held, in a cell of 1.03 nm² by 27.5 Å, with a dipole correction. Its k-mesh is 2×2 shifted for structures and 3×3 shifted for energies, which are extrapolated from a Gaussian smearing of 0.2 eV. Each energy had a search for lower electronic states. rev-vdW-DF2's also tested for a magnet, and the other methods have spin only where it found one. Wavenumbers are with the slab held still, so by the reduced mass the stretch of a bond to one of its atoms is too low, by up to about half where that atom is much the lighter. Reactants and products are each at their lowest found, and apart, from runs that aren't among those timed here. Atoms count as bonded within 1.22 times the sum of their covalent radii plus 0.1 Å, and hollows of different stacking aren't told apart.", "search": "The learned potential PET-MAD began 18 scans and 40 guesses with the bonds half made, and refined the lowest, which it also tried at 24 other places. Another learned potential climbed from 32 copies of the lowest tops. DFT tried 2 of the lowest paths, and a lower one may exist. Moves between sites and conformers are taken to be faster than the step. One calculator jumped between all these structures, which is the likely cause of any warning on its trajectory's energy.", "known_errors": ["Against 15 barriers of small molecules on Ru, Rh, Ir and NiAl, derived from measurements (three are those of functionals that match molecular beams, one of them RPBE), the mean absolute error was 0.41 eV (46% of the mean size) in rev-vdW-DF2, 0.50 (55%) in r²SCAN+rVV10, 0.35 (39%) in optB88-vdW and 0.16 (18%) in RPBE. On average rev-vdW-DF2 put the 7 from the gas 0.56 eV (77%) too low, the 5 splittings on the surface 0.29 eV (31%) too low and the 3 recombinations 0.28 eV (22%) too high. In rev-vdW-DF2, 29 differences between them of over 0.2 eV (0.87 on average) were 58% off, and 86% had the right sign. So rev-vdW-DF2 missed our pass mark (0.2 eV and 25%, with differences under 50% off and 85% right in sign). RPBE met it. Trends between faces are barely tested. No measured case had a halogen, a precursor or a large ligand, or was on Mo or a silicide.", "In all 26 whole reactions that were checked against tabulated enthalpies (of metal halides, carbonyls and RuO₄), all four methods put the way from the gaseous precursor to the film too far uphill, by a mean 1.6 to 1.9 eV a molecule (47% to 57% of the mean size). Their spread doesn't show this error, and how it's shared among the steps is unknown.", "A random 162 steps were searched again on PET-MAD alone, about three times as hard and from another seed. In rev-vdW-DF2 its top was over 0.1 eV lower (about 14% of a typical barrier) in 24, and that much higher in 11. Only 10 of the lower ones were converged saddles that lead to the products, and those were at most 0.5 eV lower.", "As a test of the program alone, VASP made r²SCAN+rVV10 single points on the same structures for 1099 steps of smaller fragments without spin. Its barriers differed from our DFT code's by a mean 0.004 eV (0.6% of their mean size), and by at most 0.03."], "outcome": "The top is a saddle that was converged on DFT's forces, with a negative curvature along its mode. DFT relaxations from its two sides gave the structures before and after it. Those could stop at 0.05 eV/Å, so either may be a shelf and no true minimum.", "top_above_the_reactants_eV": {"rev-vdW-DF2": 0.48, "r²SCAN+rVV10": 0.45, "optB88-vdW": 0.52, "RPBE": 0.73, "range": "0.28 eV, 51% of their mean size (0.07 eV without RPBE)"}, "reaction_energy_eV": {"rev-vdW-DF2": 0.11, "r²SCAN+rVV10": 0.08, "optB88-vdW": 0.12, "RPBE": 0.26, "range": "0.18 eV, 126% of their mean size (0.04 eV without RPBE)", "signs": "agree"}, "rates": {"about": "By transition-state theory, at kT/h over the highest in free energy of the top and the two sides, with no tunnelling, diffusion or count of equivalent paths. Where two fragments meet, a constant is per site, and is to be multiplied by both coverages. The adsorbate's atoms vibrate harmonically on a rigid slab, with imaginary modes and those under 50 cm⁻¹ raised to that, which understates the entropy of what is loosely bound.", "°C": [200, 300, 400], "forward": {"rev-vdW-DF2_zero_point_change_to_the_top_eV": -0.03, "rev-vdW-DF2_prefactor_over_the_top_at_300_°C_per_s": "1.4e+12", "log10_rate_constant_per_s": {"rev-vdW-DF2": [7.4, 8.2, 8.8], "r²SCAN+rVV10": [7.6, 8.5, 9.0], "optB88-vdW": [6.9, 7.9, 8.5], "RPBE": [4.7, 6.0, 7.0], "range": [2.9, 2.5, 2.0], "range_without_RPBE": [0.7, 0.6, 0.5]}}, "backward": {"rev-vdW-DF2_zero_point_change_to_the_top_eV": -0.04, "rev-vdW-DF2_prefactor_over_the_top_at_300_°C_per_s": "2.8e+12", "log10_rate_constant_per_s": {"rev-vdW-DF2": [8.9, 9.5, 10.0], "r²SCAN+rVV10": [8.9, 9.5, 10.0], "optB88-vdW": [8.5, 9.3, 9.8], "RPBE": [7.8, 8.7, 9.3], "range": [1.1, 0.8, 0.7], "range_without_RPBE": [0.4, 0.2, 0.2]}}}, "in_rev-vdW-DF2": {"apart": {"Ir(CO)*": "Ir to 3 Ir", "Ir*": "Ir to 3 Ir", "CO*": "C to 1 Ir"}, "along_the_path": {"before": {"eV_against_the_top_on_the_structures_mesh": -0.03, "parting_Ir1–C2_Å": 2.06, "bonded": "Ir to 3 Ir; C to 1 Ir"}, "top": {"eV_against_the_top_on_the_structures_mesh": 0.0, "parting_Ir1–C2_Å": 2.27, "bonded": "Ir to 3 Ir; C to 1 Ir"}, "after": {"eV_against_the_top_on_the_structures_mesh": -0.31, "parting_Ir1–C2_Å": 3.35, "bonded": "Ir to 3 Ir; C to 1 Ir"}}, "at_the_top": {"bonds_to_the_slab_Å": {"Ir1–Ir(s)": [2.48, 2.48, 2.56], "C2–Ir(s)": [1.89]}, "own_bonds_Å": {"Ir1–C2": 2.27, "C2–O3": 1.19}, "bader_charge_e": -0.2, "bader_charges_e": {"Ir1": 0.07, "C2": 0.81, "O3": -1.07}, "work_function_eV": {"clean": 5.75, "with_it": 5.46}, "d_band_centre_of_the_bonded_atoms_when_clean_eV": -2.13, "largest_move_of_a_slab_atom_Å": 0.21, "wavenumbers_cm-1": "200i 75 82 97 153 202 420 423 1737", "structure_Å": "Ir1 0.00 0.00 1.91; C2 -1.97 1.14 1.97; O3 -1.83 1.06 3.15; Ir(s) 1.57 -0.91 0.10; Ir(s) 0.21 1.60 0.03; Ir(s) -1.27 -0.98 0.03; Ir(s) -2.57 1.49 0.21"}}, "run_times": ["a search for a fragment's poses with the learned potential PET-MAD (99 atoms): 479 s on 16 vCPUs (AMD EPYC).", "a search for a step's saddles with the learned potential PET-MAD (99 atoms): 903 s on 16 vCPUs (AMD EPYC).", "rev-vdW-DF2 search for a saddle and its ends in our DFT code, with the learned potential PET-MAD choosing the steps, 2 runs (99 atoms): 635 to 987 s each on 16 vCPUs (AMD EPYC).", "rev-vdW-DF2 relaxation of a slab in our DFT code (96 atoms): 58 s on 16 vCPUs (AMD EPYC).", "rev-vdW-DF2 single point on a slab in our DFT code, with a search for lower electronic states, 3 runs (96 to 99 atoms): 30 to 627 s each on 16 vCPUs (AMD EPYC).", "r²SCAN+rVV10 single point on a slab in our DFT code, with a search for lower electronic states, 2 runs (96 to 99 atoms): 206 to 300 s each on 16 vCPUs (AMD EPYC).", "optB88-vdW single point on a slab in our DFT code, with a search for lower electronic states, 2 runs (96 to 99 atoms): 52 to 121 s each on 16 vCPUs (AMD EPYC).", "RPBE single point on a slab in our DFT code, with a search for lower electronic states, 2 runs (96 to 99 atoms): 39 to 90 s each on 16 vCPUs (AMD EPYC).", "searches for saddles and their ends with a learned potential, and not DFT (99 atoms): 32 s on one shared H100.", "rev-vdW-DF2 force constants of an adsorbate by finite differences in our DFT code (99 atoms): 555 s on 16 vCPUs (AMD EPYC)."]}